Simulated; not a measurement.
{"formula": "InSn(BF4)F2", "space_group": "C2", "property": "one free layer's structure and bands, and the energy to peel it off the crystal", "method": {"name": "r²SCAN+rVV10", "program": "dft", "known_error": "In our tests its exfoliation energies lay within the wide scatter of measurements for three crystals and 35% under the one measurement for a fourth, the gaps of 11 monolayers were on average a fifth narrower than tunnelling spectra give on a substrate (which itself narrows them), and the ionisation energies of three dichalcogenides were within 0.15 eV of the usual values on a substrate, so that with the narrow gaps their affinities came out 0.4 to 0.6 eV too large, while wide-gap BN's ionisation energy was 1.5 eV too small."}, "notes": ["A layer's two faces differ, and the crystal's layers all point one way, so the free layer's energy includes that of the field across it, which the crystal lacks.", "Here k is in the reciprocal vectors of the layer's cell.", "The layer is polar, so its ionisation energies and affinities are for its lower face and then its upper one, by the heights in its structure.", "The layer's values leave out spin–orbit coupling.", "The layer was relaxed with about 14 Å of vacuum between its images, keeping its symmetry, and wasn't tested for distortions or unstable vibrations. Its cell is converged to about 0.3% by its stress, with any steps made between relaxations in fixed cells.", "The space group and the ground state are the bulk crystal's, as are the sizes of the errors in the later notes, though their warnings about the method hold for the layer too.", "The remaining notes are on the crystal's structure and ground state.", "The gap of a halide in r²SCAN+rVV10 is typically 25 to 35% too narrow, by our tests."], "caution": "Some of these results are doubtful; see the notes after them.", "values": {"exfoliation_energy_meV_per_Å2": 8.7, "exfoliation_energy_meV_per_atom": 26, "exfoliation_energy_without_relaxing_the_layer_meV_per_Å2": 12.1, "layer_band_gap_eV": 3.83, "layer_gap_is_direct": true, "layer_valence_top_at": "k = (0, 0.5)", "layer_conduction_bottom_at": "k = (0, 0.5)", "layer_ionisation_energy_eV": [6.17, 7.39], "layer_electron_affinity_eV": [2.35, 3.56], "layer_step_in_vacuum_level_eV": 1.21, "layer_magnetic_order": "none", "layer_thickness_between_outermost_nuclei_Å": 4.02, "layer_strain_when_freed_percent": {"least": -2.4, "greatest": 1.5}, "layer_spacing_in_the_crystal_Å": 6.52, "shortest_contact_between_layers_Å": 3.23}, "structure": {"free_layer": {"layer_group_in_its_standard_setting": "p112", "cell": {"a": 4.935, "b": 5.408, "gamma": 98.13}, "columns": ["element", "x", "y", "height_Å"], "atoms": [["In", 0.0, 0.0, -2.009], ["Sn", 0.5, 0.0, 1.169], ["B", 0.0, 0.5, 1.233], ["F", 0.2868, 0.1309, -0.399], ["F", 0.7132, 0.8691, -0.399], ["F", 0.2003, 0.6365, 0.383], ["F", 0.7997, 0.3635, 0.383], ["F", 0.1202, 0.3345, 2.009], ["F", 0.8798, 0.6655, 2.009]], "relaxed_in": "r²SCAN+rVV10"}, "bulk_crystal": {"cell": {"a": 6.733, "b": 13.036, "c": 5.359, "beta": 132.34}, "sites": [["In", "2a", 0, 0, 0], ["Sn", "2b", 0, 0.7475, 0.5], ["B", "2b", 0, 0.2587, 0.5], ["F", "4c", -0.0763, 0.3192, 0.2341], ["F", "4c", 0.2184, 0.6313, 0.8378], ["F", "4c", 0.2159, 0.195, 0.6059]], "relaxed_in": "r²SCAN+rVV10", "starting_structure": "a calculated one from the Alexandria database"}}, "ground_state": {"method": "r²SCAN+rVV10", "program": "dft", "energy_above_hull_meV_per_atom": 79, "magnetic_order": "none"}, "notes_on_the_results": {"notes": ["Where the edges lie is less sure than the gap, since other valleys may come close.", "The layer's gap in HSE06 isn't given, since that is set up only for a layer with a gap of its own whose two faces' vacuum levels differ by under 0.5 eV.", "In the DFT code's r²SCAN+rVV10, with no dipole correction, the layer's gap is 3.85 eV with spin–orbit coupling and 3.86 eV without. Without the dipole correction, the field of the layer's images can move both these results, so neither can be set against the 3.83 eV that it has with that correction.", "The gap with spin–orbit coupling isn't given as a value, since its run lacks a dipole correction.", "The shortest contact between the crystal's layers is In–F, which may be partly a chemical bond, unlike those in the van der Waals crystals of our tests.", "The remaining notes are on the crystal's structure and ground state.", "The crystal's relaxation moved far from the starting structure."]}, "run_times": {"this_property": ["r²SCAN+rVV10 single point, 12 runs (9 atoms): from 13 s to 24 s (both of those: 5×5×5 k-mesh) on 4 vCPUs (AMD EPYC), summing to 3.6 min.", "r²SCAN+rVV10 relaxation in a fixed cell, 6 runs (9 atoms, 25 k-points, cell with vacuum): from 7 s (5 steps) to 10 s (6 steps) on 16 vCPUs (AMD EPYC), summing to 50 s.", "r²SCAN+rVV10 single point with band energies, 2 runs (9 atoms, bands at 61 k-points, cell with vacuum): 13 s (25 k-points) and 15 s (20 k-points) on 16 vCPUs (AMD EPYC).", "r²SCAN+rVV10 single point with band energies, 2 runs (9 atoms, cell with vacuum): 22 s (20 k-points, bands at 16 k-points) and 23 s (25 k-points, bands at 15 k-points) on 4 vCPUs (AMD EPYC).", "r²SCAN+rVV10+SOC single point with band energies (9 atoms, 16 k-points, bands at 11 k-points, cell with vacuum): 11 s on 16 vCPUs (AMD EPYC).", "Together these used 41 vCPU-minutes."]}}